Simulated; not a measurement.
{"formula": "AlVTe2O8", "space_group": "P2_1/c", "property": "relaxed structure and ground state", "method": {"name": "revPBE", "program": "dft", "in_general": "The crystal is relaxed with density functional theory in a plane-wave PAW code, using revPBE, a GGA functional, with spin. DFT starts from a learned potential's guess (PET-MAD or PET-OMat) where that lies near the starting structure, and from the starting structure too where the guess goes far. A few collinear magnetic orders are tried wherever a moment survives, and the relaxation keeps the starting symmetry unless such an order lowers it. All this is at 0 K, for perfectly ordered crystals, without zero-point energy, spin–orbit coupling, a Hubbard U or long-range dispersion forces."}, "caution": "Some of these results are doubtful; see the notes after them.", "structure": {"cell": {"a": 9.571, "b": 4.952, "c": 18.055, "beta": 110.84}, "sites": [["Al", "4e", 0.0045, 0.2263, 0.1725], ["V", "4e", 0.2305, 0.2084, 0.4228], ["Te", "4e", 0.1766, 0.6424, 0.0712], ["Te", "4e", 0.2698, 0.7454, 0.7713], ["O", "4e", 0.0344, 0.1067, 0.5811], ["O", "4e", 0.0865, 0.0658, 0.899], ["O", "4e", 0.0848, 0.5528, 0.2494], ["O", "4e", 0.1808, 0.5844, 0.8582], ["O", "4e", 0.1878, 0.0598, 0.2089], ["O", "4e", 0.285, 0.1012, 0.5272], ["O", "4e", 0.3179, 0.5935, 0.1773], ["O", "4e", 0.3715, 0.1529, 0.9086]], "relaxed_in": "revPBE", "starting_structure": "a measured one from the Crystallography Open Database", "before_relaxation": {"space_group": "P2_1/c", "cell": {"a": 7.935, "b": 4.841, "c": 17.697, "beta": 112.86}, "sites": [["Al", "4e", 0.0121, 0.2488, 0.1756], ["V", "4e", 0.2713, 0.2241, 0.4285], ["Te", "4e", 0.2065, 0.6642, 0.0697], ["Te", "4e", 0.3295, 0.7344, 0.7791], ["O", "4e", 0.0339, 0.0806, 0.5798], ["O", "4e", 0.0967, 0.0465, 0.9007], ["O", "4e", 0.0995, 0.5707, 0.2507], ["O", "4e", 0.2224, 0.5689, 0.8616], ["O", "4e", 0.2324, 0.0759, 0.2144], ["O", "4e", 0.3317, 0.1088, 0.534], ["O", "4e", 0.3723, 0.6117, 0.1797], ["O", "4e", 0.4444, 0.1263, 0.9202]]}}, "values": {"volume_Å3_per_atom": 16.66, "density_g_per_cm3": 3.83, "formation_energy_eV_per_atom": -1.672, "band_gap_eV": 3.01, "least_direct_gap_eV": 3.01, "magnetic_order": "none"}, "measured": ["Measured at 298 K: a = 7.935 Å, b = 4.841 Å, c = 17.697 Å and β = 112.86° (Bae et al., Inorganic Chemistry, 2016; COD 4344686). The relaxed volume is 27.7% larger. In the measured cell, the relaxed fractional coordinates put the farthest atom 0.55 Å from its measured place."], "notes_on_the_results": {"notes": ["Relaxed AlVTe₂O₈: space group P2_1/c, 48 atoms in the primitive cell, 16.66 Å³ per atom, 3.83 g/cm³", "Neighbours: Al has 6 O at 1.84 to 2.09 Å [AlO₆ octahedron, uneven bonds, angles 81 to 98°]. V has 4 O at 1.61 to 1.85 Å [VO₄ tetrahedron, uneven bonds]. Te1 has 3 O (1 at 1.89, 1 at 1.93 and 1 at 1.94 Å) [TeO₃ trigonal pyramid]. Te2 has 4 O at 1.88 to 2.18 Å. O1 and O5 have 1 Te at 1.88 to 1.89 Å and 1 Al at 1.84 to 1.96 Å (Te–O–Al 133 to 136°). O2 has 1 V at 1.71 Å and 1 Al at 1.93 Å (V–O–Al 142°). O3 has 1 Te at 1.95 Å and 2 Al at 2.08 and 2.09 Å. O4 has 1 V at 1.81 Å, 1 Al at 1.91 Å (V–O–Al 126°) and 1 Te at 2.18 Å. O6 has 1 V at 1.85 Å and 1 Te at 1.94 Å (V–O–Te 127°). O7 has 2 Te at 1.93 and 2.07 Å (119° apart). O8 has 1 V at 1.61 Å. The shortest Al–V distance is 3.31 Å and Al–Al 3.76 Å.", "The strongest bonds, judged by their lengths, form layers, and the shortest contact between those is O–O at 3.67 Å.", "DFT ends in this structure from a learned potential's guess, which lay near the starting structure.", "Formation energy: −1.672 eV per atom, from fcc Al (space group Fm-3m), bcc V (space group Im-3m), trigonal Te (space group P3_121) and O₂ molecules.", "Magnetism: no moments survive from a start with parallel spins.", "Band gap (revPBE): 3.01 eV, direct, at the zone-boundary point k = (0.5, 0, 0). Here k is in the reciprocal axes of the conventional cell."], "on_the_method": {"caveats": ["Its layers, chains or molecules are all but unbound in this functional, so its volume probably depends on where the relaxation stopped."]}}, "run_times": {"this_calculation": ["The learned potential PET-OMat, first guess at the structure, which DFT may not use (48 atoms): 19 s on 4 vCPUs (AMD EPYC).", "revPBE single point (48 atoms, 16 k-points, spin-polarised): 12 s on 16 vCPUs (AMD EPYC).", "revPBE relaxation, 3 runs (48 atoms): from 9 s (12 k-points, 2 steps) to 61 s (16 k-points, 15 steps) on 16 vCPUs (AMD EPYC), summing to 88 s.", "revPBE single point with band energies, 2 runs (48 atoms, 12 k-points): 17 s (bands at 24 k-points) and 32 s (bands at 60 k-points) on 16 vCPUs (AMD EPYC).", "Together these used 41 vCPU-minutes."]}}